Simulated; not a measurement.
{"formula": "ScCrTe4", "space_group": "Imma", "property": "Bader charges", "method": {"name": "r²SCAN+rVV10, with Bader's analysis of the density", "program": "our DFT code", "known_error": "In our tests on over 100 crystals, our DFT code's and VASP's mean charges of an element differed by 0.01 e in the median, and by about 0.3 e at most, in perchlorates, where our DFT code's match a calculation with all the electrons."}, "notes": ["Sites are numbered by element in the order of the structure's list, and are given only where an element's atoms differ by 0.05 e or more.", "A Bader charge is not an oxidation state: in a salt it's usually smaller, and in an alloy it also counts how the atoms share the space.", "Our own script averages the atoms' charges, and gives any maximum of the density on a bond between two like atoms of a non-metal or metalloid to those atoms.", "Electrons between the atoms, as in an electride, count as an atom's unless the density has a maximum there.", "The values leave out spin–orbit coupling.", "The remaining notes are on the crystal's structure and ground state.", "r²SCAN+rVV10 can give a metal moments that are too large, or that the real one lacks, and can choose the wrong order."], "caution": "The crystal's structure or ground state is in some doubt; see the notes after the results.", "structure": {"cell": {"a": 8.176, "b": 8.669, "c": 9.616}, "sites": [["Sc", "4a", 0, 0, 0], ["Cr", "4c", 0.25, 0.25, 0.25], ["Te", "8h", 0, 0.0458, 0.2935], ["Te", "8i", 0.2274, 0.25, 0.9655]], "relaxed_in": "r²SCAN+rVV10", "starting_structure": "a calculated one from the Alexandria database"}, "values": {"mean_charges_e": {"Sc": 1.62, "Cr": 0.95, "Te": -0.64}, "charges_of_unlike_sites_e": {"Te1": -0.59, "Te2": -0.69}, "mean_basin_volumes_Å3": {"Sc": 11.4, "Cr": 12.3, "Te": 36.6}}, "ground_state": {"method": "r²SCAN+rVV10", "program": "our DFT code", "energy_above_hull_meV_per_atom": 124, "magnetic_order": "antiferromagnetic", "kind_of_order_is_decided_in_this_method": false}, "notes_on_the_results": {"notes": ["The remaining notes are on the crystal's structure and ground state.", "The magnetic order is undecided, since the lowest states are too close to rank with confidence."]}, "run_times": {"this_property": ["Our DFT code, r²SCAN+rVV10 single point with Bader charges (24 atoms, 144 k-points, spin-polarised): 1.8 min on 16 vCPUs (Intel Xeon)."]}}